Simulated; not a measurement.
{"property": "XPS core-level shifts at a defect", "host": "bulk hexagonal BN", "formula": "BN", "space_group": "P6_3/mmc", "defect": "O on a site of N next to O on a site of N", "symbol": "O_N–O_N(0)", "charge": 0, "series": ["Core-level shifts of O in bulk hexagonal BN", "Core-level shifts of the host's atoms around a guest on a site of N next to O on a site of N in bulk hexagonal BN"], "method": "Every value is calculated by DFT, and not measured, in the plane-wave PAW program VASP 6.6.1. The cell has 168 sites, on the measured lattice (Wyckoff, Crystal Structures, volume 1, 1963), with one mean-value k-point, a cutoff of 410 eV and the PAW files B_GW, N and O. The start is the lowest state of this charge in an earlier search of many sites, shapes and spins, in r²SCAN and HSE06. Its relaxation is in the meta-GGA r²SCAN, as a closed shell. That state's bonds, charges and core levels are used to choose at most three atoms, within 5.5 Å of the defect. On that structure, r²SCAN, the screened hybrid HSE06 and the GGA PBEsol give each one's binding energy as the difference of two total energies (ΔSCF), without and with a whole core hole. Its electron leaves the cell, the valence electrons relax, and the atoms and the other core electrons are held. The hole has no spin, and there is no spin–orbit coupling. Such an energy holds a constant of the PAW file, so only its shift is given, from a reference in the same supercell. Our own code aligns each cell with the perfect one by its far atoms' core levels, and takes out the potential of a charged defect's images, as Kumagai and Oba's point charges (Phys. Rev. B 89, 195205) in the crystal's calculated static permittivity. Bader charges are from critic2, with the smooth valence density summed in the whole density's basins, so they can differ from all-electron ones. The warm-ups start from neutral atoms' density, which in a charged cell draws a harmless warning from VASP's mixer (BRMIX).", "definitions": "A positive shift is to a higher binding energy. It's that between two peaks of one sample, with one Fermi level, in the limit of few defects. A defect that moves the Fermi level also moves all the peaks together, which isn't counted. A charged defect's own potential is counted, with no screening by free carriers or by a nearby defect of the other sign. The initial-state part is from the Kohn–Sham core level in the ground state, and the screening part is the rest, which is negative where the electrons screen the hole better than at the reference. The final state is the one that an SCF with a closed shell reached, and there are no satellites, widths or intensities. Few atoms lie beside a dilute defect, so a shift doesn't show that its peak could be seen. A small v is a vacancy.", "lab_check": "This method missed its lab check, whose mark was a mean miss of 25%. On 36 shifts of a host's atom with one or two known bonds changed, r²SCAN's mean miss was 0.63 eV, or 56% of the measured shifts' mean size (59% in HSE06 and 52% in PBEsol). Of the 34 that were measured at 0.3 eV or more, it gave 33 the right sign and 1 almost no shift, but it gave the smaller shift of Si–H in silicon the wrong sign. All are lines of O, C, Si, Ge or As, so no metal's line was checked, and none was measured at a lone defect in a bulk crystal. They are of the same bond at a surface, at an interface or in a film, where its strain, screening and charge differ. Our shift was too large in 13 of the 14 where our defect was charged (mostly O–H), and too small in 15 of the 22 where it was neutral. On 6 shifts between two forms of a guest, mostly in heavily doped or implanted samples, r²SCAN's mean miss was 2.55 eV (89%), with every sign right. Most of that miss is from two shifts in SiO₂ between forms of opposite charge, which it made about 2.5 times too large.", "known_error": "In our tests in r²SCAN, a cell about twice as large moved 35 shifts at 16 charged defects by a mean 0.02 eV (1.5% of their mean size) and at most 0.08, and 12 shifts at 6 neutral ones by a mean 0.04 eV (6%) and at most 0.15, at a deep defect in silicon. A cutoff of 600 eV with harder PAW files for the light elements moved 20 shifts by a mean 0.01 eV (0.7%). Like atoms' core levels in the perfect cells differ by up to 0.04 eV, and mostly by under 0.01, so a shift of under 0.1 eV means little. Searching 61 defects again, with three times the random moves, found a lower state at 7 of their 183 stable charges (4%).", "notes": ["In our test on one pair of gas molecules, the frozen core of this PAW file for B made the B 1s shift 7% larger than all-electron ΔSCF's in PySCF."], "lines": [{"line": "O 1s", "atom": "O1", "which": "the defect's own O", "neighbours_in_r²SCAN": "2 B at 1.36 to 1.40 Å", "Bader_charge_in_r²SCAN_e": -1.59, "against": "the line of O_N(+1) in the same crystal", "shift_eV": {"r²SCAN": -4.19, "HSE06": -4.27, "PBEsol": -4.09}, "agreement_between_methods": "The three methods agree on the sign. They span 0.18 eV, or 4% of their mean size.", "parts_in_r²SCAN_eV": {"initial_state": -4.14, "screening": -0.05}, "alignment_and_images_included_in_r²SCAN_eV": -0.69, "reference_sites_in_r²SCAN": [{"neighbours": "3 B at 1.49 Å", "Bader_charge_e": -1.62}]}, {"line": "O 1s", "atom": "O2", "which": "the defect's own O", "neighbours_in_r²SCAN": "2 B at 1.38 Å", "Bader_charge_in_r²SCAN_e": -1.59, "against": "the line of O_N(+1) in the same crystal", "shift_eV": {"r²SCAN": -3.76, "HSE06": -3.85, "PBEsol": -3.68}, "agreement_between_methods": "The three methods agree on the sign. They span 0.17 eV, or 5% of their mean size.", "parts_in_r²SCAN_eV": {"initial_state": -3.95, "screening": 0.19}, "alignment_and_images_included_in_r²SCAN_eV": -0.69, "reference_sites_in_r²SCAN": [{"neighbours": "3 B at 1.49 Å", "Bader_charge_e": -1.62}]}, {"line": "B 1s", "atom": "B3", "which": "the B whose bonds the defect changes most, or one of several such, which is on or near a site of its own, 1.4 Å from the nearest part of the defect", "neighbours_in_r²SCAN": "1 O at 1.36 Å, 1 N at 1.51 Å and 1 B at 1.70 Å", "Bader_charge_in_r²SCAN_e": 1.54, "against": "the line of B in the perfect crystal", "shift_eV": {"r²SCAN": 0.18, "HSE06": 0.24, "PBEsol": 0.22}, "agreement_between_methods": "The three methods agree on the sign. They span 0.06 eV, or 28% of their mean size.", "parts_in_r²SCAN_eV": {"initial_state": 0.33, "screening": -0.15}, "alignment_and_images_included_in_r²SCAN_eV": 0.0, "reference_sites_in_r²SCAN": [{"neighbours": "3 N at 1.45 Å", "Bader_charge_e": 2.22}]}], "structure_in_r²SCAN": {"shape": "One O lies between the sites, with 2 B at 1.36 to 1.40 Å. One O lies 0.36 Å from a 3-fold site of N, with 2 B at 1.38 Å. Those two atoms are 2.49 Å apart. Of the host's other atoms, these have drawn together: B–N from 2.50 to 1.51 Å. Of the host's other atoms, these have drawn apart: B–B from 1.45 to 2.29 Å.", "largest_force_eV_per_Å": 0.03, "triplet_above_the_closed_shell_at_this_structure_and_k_point_eV": 3.21, "nearest_and_most_shifted_atoms": {"columns": "atom, x, y and z (Å from the defect's middle), Bader charge (e), and initial-state shift (eV; B 1s, N 1s and O 1s) from its own site in the perfect crystal, or for one of the defect's own atoms from its reference", "rows": ["O1 0.460 0.978 -0.617 -1.59 -4.14", "O2 -0.460 -0.978 0.617 -1.59 -3.95", "B3 1.443 0.567 0.234 +1.54 +0.33", "B4 -1.613 -0.238 0.462 +2.27 +0.61", "B5 -0.359 -2.343 0.446 +2.27 +0.57", "B6 -0.407 1.896 0.000 +2.27 +0.99", "N7 -1.604 1.214 0.398 -2.22 +0.01", "N8 -2.850 -0.941 0.392 -2.23 +0.01", "N9 -1.577 -3.102 0.368 -2.22 +0.04", "N10 0.933 -2.988 0.348 -2.21 +0.26", "B11 2.368 1.937 0.649 +1.43 -0.79", "B12 0.961 1.258 -3.129 +2.23 -0.03", "N13 -0.269 3.345 0.168 -2.21 +0.38", "N14 2.241 -0.708 0.291 -2.20 +0.13", "B15 -2.831 -2.385 0.369 +2.22 +0.03", "N16 -0.292 1.987 -3.161 -2.21 -0.11", "B17 2.170 -2.193 0.298 +2.21 +0.64", "B18 0.988 4.089 0.308 +2.22 +0.45"]}, "references": {"O_N(+1)": "One O lies on a 3-fold site of N, with 3 B at 1.49 Å."}, "primitive_cell_Å": ["2.5040 0.0000 0.0000", "-1.2520 2.1685 0.0000", "0.0000 0.0000 6.6610"], "supercell_matrix": [[-2, 3, -1], [-2, 3, 1], [5, 3, -1]], "nearest_image_Å": 12.8}, "run_times": ["r²SCAN relaxation in VASP, with core levels and a triplet's single point, 2 runs (168 atoms): 354 to 1,085 s each on 16 vCPUs (AMD EPYC).", "r²SCAN relaxation of the perfect cell in VASP, with core levels (168 atoms): 107 s on 16 vCPUs (AMD EPYC).", "r²SCAN single point in VASP, and its Bader charges in critic2, 3 runs (168 atoms): 146 to 213 s each on 16 vCPUs (AMD EPYC).", "r²SCAN single points without a core hole and with each, in VASP, from a semilocal warm-up, 4 runs (168 atoms): 296 to 498 s each on 16 vCPUs (AMD EPYC, Intel Xeon).", "HSE06 single point without a core hole, in VASP, from a semilocal warm-up, 3 runs (168 atoms): 463 to 569 s each on 16 vCPUs (AMD EPYC, Intel Xeon).", "HSE06 single point with a core hole, in VASP, from a semilocal warm-up, 6 runs (168 atoms): 361 to 460 s each on 16 vCPUs (AMD EPYC, Intel Xeon).", "PBEsol single points without a core hole and with each, in VASP, from a semilocal warm-up, 4 runs (168 atoms): 116 to 168 s each on 16 vCPUs (AMD EPYC).", "PBEsol single point without a core hole, in VASP, from a semilocal warm-up (168 atoms): 57 s on 16 vCPUs (AMD EPYC)."]}